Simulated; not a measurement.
{"property": "core-level binding energies and their shifts (XPS)", "surface": "bare β-Si₃N₄(0001)", "species": "O (oxygen atom), adsorbed whole. It is bonded to 2 Si of the surface. Within the slab 2 Si–N bonds opened and 1 N–N and 1 Si–N bonds formed.", "structure_from": "r²SCAN+rVV10 in our DFT code relaxed it, after a search with a learned potential. It's the lowest structure found in which the adsorbate stays whole, and its reactions, which may lead lower, weren't searched for. In that functional it lies at -4.42 eV from the clean slab and the free adsorbate.", "series": ["Core levels after adsorption of single atoms on bare β-Si₃N₄(0001), changing the element", "Core levels after adsorption of OHx on bare β-Si₃N₄(0001), changing the number of H", "Core levels after adsorption of O on β-Si₃N₄(0001), changing how the surface is ended"], "slab": "The slab was cut from the bulk crystal, with five atomic planes. Its lowest layers are held at the bulk's places, and their cut bonds are capped with H. Its top was annealed with the learned potential PET-MAD-S 1.6, and r²SCAN+rVV10 then chose among several forms. Here its cell has 45 Si, 60 N, 18 H and O in all, on 1.50 nm², which makes 0.67 of the added species per nm². This is the cleaved face, whose threefold Si and twofold N atoms have states in the gap. The crystal's own narrow channels run straight through the slab, to its held back. The clean face is metastable, as a rearranged form of a slab of 123 atoms lies about 1.5 eV lower in r²SCAN+rVV10.", "definition": "A binding energy is the energy that takes one electron out of that atom's core shell, with the other electrons relaxed and the nuclei held, as in the main line of an X-ray photoelectron spectrum (XPS). It counts from the clean face's vacuum level, with the substrate's own lines held where they are on the clean face, as spectra are aligned in practice. A measured spectrum counts from the sample's Fermi level, and so lies several eV lower, so it's the distances between the lines here, the substrate's included, that compare with one. A shift is this line less the other, so that a positive one is a higher binding energy. Its initial-state part is the change in the depth of the shell's Kohn–Sham level without a hole, and its final-state part is the rest, which is negative where the hole is better screened. Satellites, multiplets and vibrations are left out.", "method": "Plane-wave PAW DFT in VASP 6.6.1, in r²SCAN, HSE06 and PBEsol, all on that one structure, with a cutoff of 450 eV, real-space projectors, Gaussian smearing of 0.05 eV, the Γ point, and the Coulomb kernel cut off across the vacuum. The PAW files are Si_GW, N_GW, H and O. Each energy is the difference of two self-consistent total energies, with and without the hole (ΔSCF). The hole is spherical and has no spin, and the rest of the core is frozen. The runs have no spin. The electron leaves the slab. Our own classical correction turns the thin slab, with a hole in every cell, into a thick solid with one hole. It treats the hole as a charge in a layered dielectric (after Komsa and Pasquarello, Phys. Rev. Lett. 110, 095505, 2013), whose permittivity is the slab's own answer to a field in r²SCAN. With a hole the bands' fillings are held, with few or no empty bands, so VASP's warnings of too few bands and of their order are expected. The energy is minimised until a step gains under 3 meV, or for at most 16 steps (twice, if those still gain over 30), in PBEsol from the ground state's orbitals, and then in each other functional from the last one's. That aims at the state which grows out of the ground state, though where the hole pulls an empty level down, electrons can drift into it. Charges are Bader's, from critic2, and count the hole's own. They're only a rough guide to a shift, since a hole makes its atom's basin swell, and the border between two atoms of one element moves easily. So a species' gain of Bader electrons overstates what the hole draws from the slab, most of all where its atom is bonded to the surface. A bond here is a distance within about 0.4 Å of the sum of two covalent radii.", "scale": "The calculation gives only differences, so each functional is made to match one measured line of each element, which no shift depends on: O 1s at 539.9 eV in H2O gas (as given by Ozaki et al., 2016); Si 2p3/2 at 107.1 eV in SiH4 gas (our estimate from the 107.3 eV that Ozaki et al., 2016 give for Si 2p, which we take for the doublet's centre); N 1s at 405.52 eV in NH3 gas (as given by Jana and Herbert, 2023).", "known_errors": "Our lab check was on OH, water and small molecules on oxides, half of them on TiO₂. r²SCAN missed 14 measured shifts between two lines of one element in one sample by 0.30 eV on average, or 11% of their mean size (HSE06 by 0.31 eV and PBEsol by 0.29 eV), and by 1.1 at most, and had the right sign in 14 of the 14 of 0.2 eV or more. It missed 4 distances between lines of unlike elements by 0.34 eV on average, or 0.16% (HSE06 by 0.26 eV and PBEsol by 0.53 eV), and by 0.5 at most. That met our own marks. It had no case like this one, with such a species on this sort of substrate, so these values' errors may be larger. On the molecules by which we chose the PAW files, r²SCAN's shifts differed on average from those of all-electron PySCF, whose whole core relaxes, by 0.03 eV for O (2%; 8 molecules; 0.05 eV in the final-state part alone), 0.18 eV for Si (7%; 6 molecules; 0.11 eV in the final-state part alone) and 0.04 eV for N (1%; 8 molecules; 0.02 eV in the final-state part alone). In tests on a few insulators and semiconductors, a line moved by 0.03 eV on average and 0.16 at most with the holes twice as far apart, at the same coverage (21 holes, in PBEsol); by 0.03 eV on average and 0.10 at most with a thicker slab (9 holes, in PBEsol); by 0.01 eV on average and 0.08 at most with a finer k-mesh (15 holes, in PBEsol); by 0.03 eV on average and 0.13 at most with a cutoff of 600 eV and exact projectors (9 holes, in r²SCAN). Between our thin slabs of one compound, the distance of the substrate's own lines from each other varies by up to about 0.4 eV (0.7 in SrTiO₃). No shift of a surface species from a free molecule was checked against measurements, and such a one also has the error of the face's vacuum level. The lines are for this coverage, and include the field of the species in the other cells. In three PBEsol tests outside metals, a quarter of the coverage moved a line by 0.14 to 0.37 eV, or 14 to 27% of the species' change to the vacuum level. A line also depends on its structure: bonds 0.02 Å shorter moved one molecule's Hf 4f by 0.22 eV.", "substrate": {"about": "Its own lines are of a hole on one atom near the clean slab's middle, which is only 3 Å under its outermost atoms, moved by their initial-state shifts to the mean of that element's atoms there.", "binding_energy_eV": {"Si 2p3/2": {"r²SCAN": 106.81, "HSE06": 106.81, "PBEsol": 106.73}, "N 1s": {"r²SCAN": 402.64, "HSE06": 402.66, "PBEsol": 402.81}}, "standard_deviation_of_those_atoms'_levels_in_r²SCAN_eV": {"Si": 0.15, "N": 0.25}, "electronic_permittivity_in_the_slab's_middle_in_r²SCAN": 4.3, "change_of_the_vacuum_level_from_the_clean_face's_in_r²SCAN_eV": -0.05}, "lines": [{"line": "O 1s", "atom": "O1", "which_is": "O, bonded to 2 Si of the surface", "atoms_like_it_with_itself": 1, "bond_lengths_ang": {"surface Si": [1.65, 1.67]}, "height_over_the_clean_face's_outermost_heavy_atom_ang": -0.3, "binding_energy_eV": {"r²SCAN": 537.25, "HSE06": 537.21, "PBEsol": 537.3}, "shifts": [{"from": "free H2O's O bonded to 2 H", "eV": {"r²SCAN": -2.65, "HSE06": -2.69, "PBEsol": -2.6}, "initial-state_part_in_r²SCAN_eV": 0.76, "final-state_part_in_r²SCAN_eV": -3.41}], "in_r²SCAN": {"bader_charge_without_and_with_the_hole_e": [-1.61, -0.92], "species'_gain_of_bader_electrons_with_the_hole": 0.31, "correction_for_the_hole's_images_already_included_eV": 1.79}}, {"line": "Si 2p3/2", "atom": "Si2", "which_is": "surface Si bonded to 3 N, and to O of the species", "atoms_like_it_with_itself": 1, "bond_lengths_ang": {"N": [1.72, 1.73, 1.77], "species O": [1.67]}, "height_over_the_clean_face's_outermost_heavy_atom_ang": -1.6, "binding_energy_eV": {"r²SCAN": 107.49, "HSE06": 107.51, "PBEsol": 107.37}, "shifts": [{"from": "the substrate's own line", "eV": {"r²SCAN": 0.68, "HSE06": 0.69, "PBEsol": 0.64}, "initial-state_part_in_r²SCAN_eV": 0.54, "final-state_part_in_r²SCAN_eV": 0.14}], "in_r²SCAN": {"bader_charge_without_and_with_the_hole_e": [3.11, 3.11], "correction_for_the_hole's_images_already_included_eV": 1.72}}, {"line": "Si 2p3/2", "atom": "Si3", "which_is": "surface Si bonded to 3 N, and to O of the species", "atoms_like_it_with_itself": 1, "bond_lengths_ang": {"N": [1.75, 1.77, 1.88], "species O": [1.65]}, "height_over_the_clean_face's_outermost_heavy_atom_ang": -0.6, "binding_energy_eV": {"r²SCAN": 108.22, "HSE06": 108.32, "PBEsol": 108.05}, "shifts": [{"from": "the substrate's own line", "eV": {"r²SCAN": 1.41, "HSE06": 1.5, "PBEsol": 1.32}, "initial-state_part_in_r²SCAN_eV": 1.47, "final-state_part_in_r²SCAN_eV": -0.06}], "in_r²SCAN": {"bader_charge_without_and_with_the_hole_e": [3.04, 2.81], "correction_for_the_hole's_images_already_included_eV": 1.77}}, {"line": "N 1s", "atom": "N4", "which_is": "surface N bonded to N and 2 Si", "atoms_like_it_with_itself": 1, "bond_lengths_ang": {"N": [1.41], "Si": [1.71, 1.72]}, "height_over_the_clean_face's_outermost_heavy_atom_ang": -1.9, "binding_energy_eV": {"r²SCAN": 403.56, "HSE06": 403.6, "PBEsol": 403.75}, "shifts": [{"from": "the substrate's own line", "eV": {"r²SCAN": 0.92, "HSE06": 0.94, "PBEsol": 0.94}, "initial-state_part_in_r²SCAN_eV": 0.68, "final-state_part_in_r²SCAN_eV": 0.24}], "in_r²SCAN": {"bader_charge_without_and_with_the_hole_e": [-1.49, -1.2], "correction_for_the_hole's_images_already_included_eV": 1.72}}, {"line": "N 1s", "atom": "N5", "which_is": "surface N bonded to N and 2 Si", "atoms_like_it_with_itself": 1, "bond_lengths_ang": {"N": [1.41], "Si": [1.65, 1.77]}, "height_over_the_clean_face's_outermost_heavy_atom_ang": -0.9, "binding_energy_eV": {"r²SCAN": 404.01, "HSE06": 404.05, "PBEsol": 404.17}, "shifts": [{"from": "the substrate's own line", "eV": {"r²SCAN": 1.38, "HSE06": 1.39, "PBEsol": 1.36}, "initial-state_part_in_r²SCAN_eV": 1.33, "final-state_part_in_r²SCAN_eV": 0.05}], "in_r²SCAN": {"bader_charge_without_and_with_the_hole_e": [-1.55, -1.27], "correction_for_the_hole's_images_already_included_eV": 1.77}}, {"line": "Si 2p3/2", "atom": "Si6", "which_is": "surface Si bonded to 3 N", "atoms_like_it_with_itself": 1, "bond_lengths_ang": {"N": [1.59, 1.65, 1.75]}, "height_over_the_clean_face's_outermost_heavy_atom_ang": 0.0, "binding_energy_eV": {"r²SCAN": 106.71, "HSE06": 106.89, "PBEsol": 106.64}, "shifts": [{"from": "the substrate's own line", "eV": {"r²SCAN": -0.1, "HSE06": 0.08, "PBEsol": -0.08}, "initial-state_part_in_r²SCAN_eV": -0.01, "final-state_part_in_r²SCAN_eV": -0.09}], "in_r²SCAN": {"bader_charge_without_and_with_the_hole_e": [2.88, 2.65], "correction_for_the_hole's_images_already_included_eV": 1.79}}], "agreement_of_the_functionals": {"shifts_whose_sign_they_agree_on": 5, "shifts_whose_sign_they_disagree_on": 0, "other_shifts_within_0.1_eV_of_zero_in_one_or_more": 1, "their_mean_span": "0.09 eV, or 8% of the shifts' mean size"}, "clean_face's_top_atoms'_binding_energies_in_r²SCAN_eV": ["N bonded to 3 Si, 0.0 Å deep: 404.16", "Si bonded to 3 N, 0.5 Å deep: 107.24", "N bonded to 2 Si, 0.2 Å deep: 401.74", "Si bonded to 4 N, 1.6 Å deep: 106.64", "N bonded to 3 Si, 1.7 Å deep: 402.12", "N bonded to 3 Si, 1.7 Å deep: 402.98"], "structure": {"about": "In Å, with z along the outward normal. The atoms with lines are numbered, and the rest of the species and the slab's nearest atoms follow.", "cell_ang": [[13.158, 0.0, 0.0], [-6.579, 11.395, 0.0], [0.0, 0.0, 18.0]], "atoms": ["O1 0.00 0.00 0.00", "Si2 0.71 0.77 -1.30", "Si3 -0.19 -1.63 -0.21", "N4 2.43 -1.72 -1.55", "N5 1.51 -1.99 -0.51", "Si6 1.63 -3.40 0.34", "N 2.81 -4.46 0.25", "Si 2.02 -2.73 -2.86", "Si 3.50 -0.40 -1.30", "N 2.41 0.96 -1.24", "N 0.06 2.37 -1.34", "N -1.56 -1.69 -1.30", "N -0.04 -3.21 0.81", "N 0.21 -0.06 -2.78", "N 4.43 -0.48 -2.81", "Si -0.75 -1.52 -2.84", "N 2.48 -1.88 -4.26", "Si -0.86 -4.50 0.01", "N 0.29 -2.91 -2.84", "Si 3.15 -5.14 -1.25", "N 2.72 -4.30 -2.77", "N 4.42 -0.44 0.11", "N 0.03 -5.22 -1.28", "Si 0.74 0.69 -4.26", "Si 3.15 2.53 -1.25", "Si -0.47 3.11 -2.85", "Si -0.62 3.33 -0.12", "Si 3.50 -0.48 -4.26", "Si -3.31 -1.34 -1.23", "N 0.04 2.27 -4.26"]}, "run_times": ["the ground state of a slab in VASP, in PBEsol and then r²SCAN and then HSE06, with its answer to a field (124 atoms): 747 s on 16 vCPUs (AMD EPYC).", "a core hole of a slab in VASP, in PBEsol and then r²SCAN and then HSE06, 6 runs (124 atoms): 444 to 724 s each on 16 vCPUs (AMD EPYC, Intel Xeon)."]}